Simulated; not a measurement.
{"formula": "Zr4V4Ni3Ru", "space_group": "Amm2", "property": "plasma frequency and Fermi velocity", "method": {"name": "r²SCAN", "program": "The DFT code and BoltzTraP2 26.3.1", "known_error": "In our tests on 28 metals, its plasma frequencies missed the measured ones by 13% in the median and were mostly too high, most of all in the magnets Fe and FeSn, at 1.7 and 2.6 times the measured."}, "notes": ["BoltzTraP2 interpolated the bands from 1296 irreducible k-points. The sums over the Fermi surface are at 300 K, without spin–orbit coupling. The plasma frequency is Drude's, unscreened. All electrons are taken to have one mean free path λ, which isn't calculated. Correlations that make electrons heavier are left out.", "These are the figures of the magnetic order that is given, and can change much with that order.", "The remaining notes are on the crystal's structure and ground state.", "r²SCAN can give a metal moments that are too large, or that the real one lacks, and can choose the wrong order."], "caution": "The crystal's structure or ground state is in some doubt; see the notes after the results.", "structure": {"cell": {"a": 8.372, "b": 5.1, "c": 8.737}, "sites": [["Zr", "4c", 0.191, 0, 0], ["Zr", "4c", 0.3193, 0, 0.3324], ["V", "4c", 0.266, 0, 0.6686], ["V", "4d", 0, 0.2488, 0.253], ["Ni", "2b", 0.5, 0, 0.8397], ["Ni", "4e", 0.5, 0.2443, 0.0828], ["Ru", "2a", 0, 0, 0.4992]], "relaxed_in": "r²SCAN", "starting_structure": "a calculated one, made by putting other elements into a structure from the Materials Project or the Crystallography Open Database and relaxing it with the learned potential PET-OMat"}, "values": {"plasma_frequency_eV": 2.13, "rms_fermi_velocity_1e5_m_per_s": 1.83, "resistivity_times_mean_free_path_1e-16_ohm_m2": 22.2, "lowest_plasma_frequency_eV": 1.37, "highest_plasma_frequency_eV": 2.52, "resistivity_times_mean_free_path_along_best_axis_1e-16_ohm_m2": 16.7, "resistivity_times_mean_free_path_along_worst_axis_1e-16_ohm_m2": 45.1, "spin_polarisation_of_current_percent": -30}, "ground_state": {"method": "r²SCAN", "program": "dft", "energy_above_hull_meV_per_atom": 60, "magnetic_order": "ferrimagnetic", "kind_of_order_is_decided_in_this_method": false}, "notes_on_the_results": {"notes": ["The plasma frequency is 2.52 eV along c, 2.33 along b and 1.37 along a, with a root mean square of 2.13.", "The resistivity times λ is 16.7 × 10⁻¹⁶ Ω m² along c, 18.9 along b and 45.1 along a, with a harmonic mean of 22.2.", "The mean plasma frequency is 1.26 eV for the majority spin and 1.72 eV for the minority spin, which add in squares. In these sums the two spins have 0.38 and 0.42 states per eV and atom, with root-mean-square velocities of 1.58 and 2.04 × 10⁵ m/s. With one relaxation time, the current's spin polarisation is 30%, in favour of the minority spin.", "The remaining notes are on the crystal's structure and ground state.", "The magnetic order is undecided, since the lowest states are too close to rank with confidence."]}, "run_times": {"this_property": ["r²SCAN single point with band energies, 9 runs (12 atoms, 512 k-points, spin-polarised): from 46 s (bands at 78 k-points) to 94 s (bands at 320 k-points) on 16 vCPUs (AMD EPYC), summing to 12 min.", "BoltzTraP2, band interpolation and Boltzmann transport, 4 runs (12 atoms, 18 bands): from 6 s (78 irreducible k-points) to 14 s (1,296 irreducible k-points) on 4 vCPUs (AMD EPYC), summing to 35 s.", "Together these used 3.1 vCPU-hours."]}}